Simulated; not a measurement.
{"formula": "Hf3Cu4", "space_group": "I4/mmm", "property": "magnetic moments under pressure", "method": {"name": "r²SCAN, from cells of slightly less and more volume with the shape and atoms relaxed, at 0 K", "program": "dft", "known_error": "In our tests of r²SCAN on three strongly magnetic metals, the net moment's fall with pressure was within 12% of the measured one in two of them, but three times too small in YFe₂, and in 29 crystals whose d ln m/d ln V was 1 or more, another meta-GGA found no magnetic order in half, and typically differed by a factor of two in the rest."}, "notes": ["The values leave out spin–orbit coupling."], "caution": "The crystal's structure or ground state is in some doubt; see the notes after the results.", "values": {"log_moment_slope_with_log_volume": null, "hydrostatic_bulk_modulus_GPa": 140}, "structure": {"cell": {"a": 3.262, "c": 20.934}, "sites": [["Hf", "2a", 0, 0, 0], ["Hf", "4e", 0, 0, 0.2971], ["Cu", "4e", 0, 0, 0.129], ["Cu", "4e", 0, 0, 0.4293]], "relaxed_in": "r²SCAN", "starting_structure": "a calculated one, made by putting other elements into a structure from the Materials Project or the Crystallography Open Database and relaxing it with the learned potential PET-OMat"}, "ground_state": {"method": "r²SCAN", "program": "dft", "energy_above_hull_meV_per_atom": 38, "magnetic_order": "ferromagnetic", "kind_of_order_is_decided_in_this_method": false}, "notes_on_the_results": {"notes": ["With 2% less and more volume (steps of 0.02 in ln V), and the shape and atoms relaxed, in the same magnetic order, the pressure changes by +2.92 and −2.68 GPa, which is a bulk modulus of 140 GPa. Each 1% of volume changes a by 0.37% and c by 0.27%.", "The moments are too weak for a slope, at 0.049 μB per atom. From the squeezed cell to the stretched one, the integral of the spin density's size is 0.049, 0.049 and 0.049 μB per atom.", "The remaining notes are on the crystal's structure and ground state.", "The magnetic order is undecided, since a rougher run with opposed spins, which are slight within the atomic spheres, ended near or below parallel spins and wasn't followed up. DFT often gives a metal weak moments that the real one lacks, so this one's may not be real."]}, "run_times": {"this_property": ["r²SCAN relaxation in a fixed cell, 5 runs (7 atoms, 1,125 k-points, spin-polarised): from 24 s (1 step) to 38 s (4 steps) on 16 vCPUs (AMD EPYC), summing to 2.5 min."]}}